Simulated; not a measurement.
{"formula": "HfTi2O6", "space_group": "C2/m", "property": "phonon spectrum", "method": {"name": "harmonic phonons by finite displacements in r²SCAN", "program": "Our DFT code for the forces and phonopy 4.13 for the interpolation, with our own scripts for the force constants and sums", "known_error": "In our tests of r²SCAN, 11 of 136 crystals with a measured structure had an imaginary mode, and in 7 crystals whose lowest mode was at 20i to 73i cm⁻¹, VASP's lay within 9 cm⁻¹ of it."}, "notes": ["The force constants are from frozen waves at 6 distinct wavevectors, on a superlattice that is at least 7 Å across.", "The LO–TO splitting is from Born charges and ε∞ found by perturbation theory in our DFT code with r²SCAN.", "The optical frequencies at Γ are without the shift of the longitudinal modes.", "The zone's boundary is listed only where a wave doubles the cell.", "The dispersion's lines are in the reciprocal axes of the conventional cell, and run from Γ up to the wave that doubles the primitive cell. A point with * is interpolated, which is least sure for the lowest branches, and can make a real mode imaginary. At ζ = 0 the longitudinal modes have their shift for that direction. On a superlattice under 10 Å across, a low mode with * can be off by half or more, as one was in our test of HfVGe.", "A negative frequency is an imaginary one.", "Wavevectors q are in the reciprocal axes of the conventional cell.", "The values leave out spin–orbit coupling.", "The remaining notes are on the crystal's structure and ground state.", "In a wide-gap oxide of Ti, V, Nb, Ta, Mo or W, the gap in r²SCAN is typically 0 to 15% below the measured edge of absorption, by our tests."], "caution": "Some of these results are doubtful; see the notes after them.", "structure": {"cell": {"a": 9.82, "b": 3.623, "c": 6.628, "beta": 118.74}, "sites": [["Hf", "2a", 0, 0, 0], ["Ti", "4i", 0.1775, 0, 0.6224], ["O", "4i", 0.0216, 0, 0.704], ["O", "4i", 0.2775, 0, 0.3984], ["O", "4i", 0.3585, 0, 0.9076]], "relaxed_in": "r²SCAN", "starting_structure": "a calculated one from the Alexandria database"}, "values": {"has_imaginary_modes": true, "most_imaginary_frequency_cm-1": -145, "most_imaginary_at": "q = (1/2, 1/2, 0)", "highest_frequency_cm-1": 888, "optical_frequencies_at_gamma_cm-1": [-100, 76, 178, 194, 210, 239, 240, 240, 267, 319, 331, 336, 376, 388, 417, 426, 497, 505, 567, 583, 657, 671, 711, 810], "highest_longitudinal_frequency_at_gamma_cm-1": 875, "frequencies_at_zone_boundary_cm-1": {"q = (1/2, 1/2, 0)": [-145, 82, 94, 139, 170, 192, 204, 241, 254, 258, 312, 320, 338, 357, 377, 413, 444, 467, 479, 501, 559, 562, 613, 643, 744, 846, 867], "q = (1/2, 1/2, 1/2)": [-136, 96, 110, 117, 156, 205, 209, 237, 248, 291, 302, 314, 337, 353, 362, 425, 438, 490, 495, 517, 541, 551, 635, 645, 715, 845, 872], "q = (1, 0, 1/2)": [-94, 46, 107, 116, 119, 171, 186, 187, 248, 278, 286, 289, 300, 331, 345, 362, 409, 420, 476, 482, 492, 584, 592, 711, 717, 755, 848], "q = (1, 0, 0)": [-75, 54, 95, 111, 124, 188, 190, 207, 244, 253, 271, 296, 319, 332, 341, 365, 400, 410, 428, 494, 533, 536, 590, 709, 751, 760, 834], "q = (0, 0, 1/2)": [37, 54, 94, 120, 153, 161, 183, 190, 221, 233, 279, 291, 328, 336, 355, 365, 393, 405, 474, 502, 591, 600, 614, 638, 709, 769, 822]}, "dispersion_cm-1": {"(ζ, 0, 0)": {"ζ = 0": [0, 0, 0, 47, 76, 178, 194, 211, 239, 240, 267, 280, 331, 336, 376, 383, 415, 426, 456, 497, 505, 583, 655, 671, 711, 806, 810], "ζ = 1/2*": [-33, 53, 57, 99, 126, 180, 191, 217, 230, 235, 270, 293, 333, 342, 355, 366, 407, 411, 447, 491, 494, 587, 602, 710, 721, 781, 828], "ζ = 1": [-75, 54, 95, 111, 124, 188, 190, 207, 244, 253, 271, 296, 319, 332, 341, 365, 400, 410, 428, 494, 533, 536, 590, 709, 751, 760, 834]}, "(0, ζ, 0)": {"ζ = 0": [-100, 0, 0, 0, 94, 178, 194, 210, 239, 240, 240, 300, 319, 331, 376, 387, 417, 426, 461, 497, 505, 567, 657, 671, 711, 810, 875], "ζ = 1/2*": [-145, 91, 113, 132, 142, 204, 206, 218, 263, 282, 299, 317, 336, 352, 385, 406, 440, 473, 494, 497, 550, 562, 612, 647, 744, 842, 871], "ζ = 1": [-75, 54, 95, 111, 124, 188, 190, 207, 244, 253, 271, 296, 319, 332, 341, 365, 400, 410, 428, 494, 533, 536, 590, 709, 751, 760, 834]}, "(0, 0, ζ)": {"ζ = 0": [0, 0, 0, 76, 81, 178, 194, 221, 239, 240, 255, 267, 331, 336, 344, 376, 388, 426, 497, 505, 562, 583, 596, 671, 711, 783, 810], "ζ = 1/4*": [32, 46, 81, 95, 98, 182, 190, 202, 228, 235, 270, 278, 333, 333, 347, 374, 391, 416, 485, 503, 579, 587, 602, 660, 710, 774, 817], "ζ = 1/2": [37, 54, 94, 120, 153, 161, 183, 190, 221, 233, 279, 291, 328, 336, 355, 365, 393, 405, 474, 502, 591, 600, 614, 638, 709, 769, 822]}}, "density_of_states": {"bin_width_cm-1": 50, "percent_of_modes": [1, 4, 7, 7, 9, 9, 10, 8, 7, 7, 4, 5, 4, 2, 3, 2, 4, 2], "percent_imaginary": 3.7}, "mean_frequency_cm-1": null, "zero_point_energy_meV_per_atom": null, "vibrational_entropy_J_per_K_mol_atoms": null, "isochoric_heat_capacity_J_per_K_mol_atoms": null}, "ground_state": {"method": "r²SCAN", "program": "our DFT code", "energy_above_hull_meV_per_atom": 62, "magnetic_order": "none"}, "notes_on_the_results": {"notes": ["There are imaginary modes at 5 of the 6 wavevectors that were calculated. The lowest calculated mode is 145i cm⁻¹ at q = (1/2, 1/2, 0). It has 51% of its kinetic energy on O and 45% on Hf. O moves furthest. So the crystal would distort at 0 K, unless zero-point motion prevents it. Heat can make such a structure stable, which harmonic phonons can't show.", "The sums over the modes don't count as values, since they need every mode to be real. With every imaginary mode, which is 3.7% of all, taken as a real one of the same size, the sums over the zone give a mean frequency of 382 cm⁻¹, a zero-point energy of 71.0 meV per atom, and at 298 K an entropy of 18.6 and a heat capacity of 18.5 J/(K·mol of atoms)."]}, "run_times": {"this_property": ["Our DFT code, r²SCAN single point, 21 runs (9 atoms, 192 k-points): 15 to 55 s each on 4 vCPUs, summing to 15 min.", "Our DFT code, r²SCAN single point, 60 runs (18 atoms, 96 k-points): 12 to 43 s each on 16 vCPUs, summing to 17 min.", "Our DFT code, r²SCAN DFPT permittivity and Born charges with their ground state (9 atoms, 108 k-points, further k-points of its own for the field's response): 20 s on 4 vCPUs (Intel Xeon 6975P-C).", "phonopy, phonon spectrum and thermal properties from given force constants (9 atoms): 4 s on 4 vCPUs (AMD EPYC).", "phonopy, phonon density of states from given force constants (9 atoms): 2 s on 4 vCPUs (AMD EPYC).", "phonopy, phonon dispersion from given force constants (9 atoms): 2 s on 4 vCPUs (AMD EPYC).", "Together these used 5.5 vCPU-hours."]}}